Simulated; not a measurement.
{"formula": "AgCu3F6", "space_group": "C2/m", "property": "surface energy and work function", "of": {"face": "(2 0 -1)", "termination": "2 F, with F at 0.66 Å beneath it as cut", "pattern": "1 of 2 that end so"}, "method": {"name": "r²SCAN on a slab", "program": "dft", "known_error": "In our r²SCAN tests on four faces of Fe and Ni, work functions were 0.25 to 1.0 eV too low, and Fe's mean surface energy matched measurement; other magnets' are untested."}, "notes": ["The slab was started in the crystal's magnetic order, and no other was tried at the face.", "The surface stress is rough: in our test on one face of a metal, it went from 0.8 to 1.9 N/m with the mesh and the thickness.", "The moments are sizes, for each element's outermost atoms, however deep those lie. Each is within a sphere whose radius is about 0.4 of its atom's shortest bond, so a change in that bond at the face changes the value by that alone.", "The cut breaks 9.0 Cu–F (1.97 Å) and 4.5 Ag–F (2.65 Å) bonds per nm², for the two new faces together.", "The slab is bare and stoichiometric. A learned potential (PET-OMat) chose its cut and starting positions, from which r²SCAN relaxed it, with its middle held. A reconstruction may have been missed, and no other thickness was tried.", "The remaining notes are on the crystal's structure and ground state.", "Without a U, r²SCAN can turn an insulating oxide or halide with moments into a metal.", "r²SCAN can give a metal moments that are too large, or that the real one lacks, and can choose the wrong order."], "caution": "Some of these results are doubtful; see the notes after them.", "values": {"surface_energy_J_per_m2": 0.32, "work_function_eV": 4.97, "tensile_surface_stress_averaged_over_directions_N_per_m": 1.1, "outer_atoms_move_out_from_slab_middle_A": {"F": -0.47}, "moment_within_spheres_of_topmost_atoms_μB": {"Cu": 0.53}, "their_moment_within_spheres_in_the_crystal_μB": {"Cu": 0.54}}, "structure": {"cell": {"a": 10.783, "b": 7.244, "c": 3.197, "beta": 92.26}, "sites": [["Ag", "2a", 0, 0, 0], ["Cu", "2b", 0, 0.5, 0], ["Cu", "4f", 0.25, 0.25, 0.5], ["F", "4i", 0.1835, 0, 0.474], ["F", "8j", 0.1204, 0.3075, 0.8974]], "relaxed_in": "r²SCAN", "starting_structure": "a calculated one from the Alexandria database", "slab": {"atoms": 80, "thickness_A": 11.2, "surface_cell": {"a": 7.24, "b": 12.32, "gamma": 90.0}}}, "ground_state": {"method": "r²SCAN", "program": "dft", "energy_above_hull_meV_per_atom": 73, "magnetic_order": "ferromagnetic", "kind_of_order_is_decided_in_this_method": false}, "notes_on_the_results": {"notes": ["The atoms of so soft a crystal can stay where the learned potential left them, with forces under the limit, so the outer atoms' moves are unsure.", "Another cut of this face gives 0.32 J/m².", "The remaining notes are on the crystal's structure and ground state.", "The crystal's relaxation began in space group Cmmm with 10 atoms in the primitive cell, and didn't keep that symmetry.", "The magnetic order is undecided, since the lowest states are too close to rank with confidence.", "The ground state's Fermi level lies about 0.3 eV above a gap of about 0.6 eV, with 1 electron between them for every 10 atoms."]}, "run_times": {"this_property": ["The learned potential PET-OMat, first guess at the structure, which DFT may not use (40 atoms): 58 s on 4 vCPUs (AMD EPYC).", "The learned potential PET-OMat, screening and relaxations of candidate slabs, 3 runs: from 7 s (at most 118 atoms) to 4.6 min (at most 96 atoms, 3 faces) on 16 vCPUs (AMD EPYC), summing to 7.3 min.", "r²SCAN relaxation in a fixed cell, 3 runs (spin-polarised, cell with vacuum, 5 steps): from 60 s (40 atoms, 25 k-points) to 2.9 min (80 atoms, 15 k-points) on 16 vCPUs (AMD EPYC), summing to 5.7 min.", "r²SCAN single point, 5 runs (spin-polarised): from 86 s (40 atoms, 64 k-points, cell with vacuum) to 7.8 min (80 atoms, 40 k-points, cell with vacuum) on 16 vCPUs, summing to 24 min.", "Together these used 9.8 vCPU-hours.", "These runs were for 3 cuts of its faces together."]}}